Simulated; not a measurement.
{"formula": "Sr2MgPd4Bi3", "space_group": "P-4m2", "property": "orbital make-up of the electronic states", "method": {"name": "r²SCAN+rVV10, with Löwdin's projections of the states", "program": "our DFT code", "known_error": "In our tests on 61 crystals, our DFT code and VASP agreed within 0.05 eV on a centre and 1 point on a share nine times in ten, but another choice of orbitals often changes a share by 10 to 60% of itself, and typically moves a centre by 0.1 eV, or by 0.3 for an early metal's d and 0.7 for a metal's p."}, "notes": ["Our DFT code projects the states on free atoms' orbitals, made orthogonal by Löwdin's method, and our own script averages over energy, so counts and shares are approximate.", "A shell's centre is the mean energy of the middle 80% of its filled states, over all its element's atoms, and its marks are the means around their 10% and 90% points. Its count includes its share of the bonds, so a formally empty shell has one too.", "Energies are from the Fermi level, and states are counted down to −12 eV, or −17 for Bi 6s and Bi 6p. A shell may have gaps between its marks, so its centre is a mean and needn't be a level. Weight in a distant band can pull a mark far out, and the centre too.", "Densities of states are of both spins, and are converged to about 5%, except beside narrow peaks and in dips. Those at the Fermi level are averaged over about 0.1 eV, so beside a steep edge they take in its tail.", "The rest of the states lies in shells that aren't named, such as most elements' outer s, or in no orbital, as between the atoms. Most metals' empty p shells aren't projected on, so their neighbours' counts and shares take in part of that weight.", "The empty d shell of Sr is projected on for the shares, and not for the counts.", "The d shell of Sr is wide enough to take in part of the neighbours' states, so its weight at the Fermi level can be too high.", "These states are calculated without spin–orbit coupling, which would split Bi 6p."], "values": {"filled_shells": {"Pd 4d": {"electrons_per_atom": 9.5, "centre_eV": -3.08, "lower_mark_eV": -4.3, "upper_mark_eV": -1.7}, "Bi 6s": {"electrons_per_atom": 1.7, "centre_eV": -11.44, "lower_mark_eV": -11.8, "upper_mark_eV": -6.6}, "Bi 6p": {"electrons_per_atom": 3.9, "centre_eV": -3.08, "lower_mark_eV": -5.0, "upper_mark_eV": -0.5}}, "states_at_the_fermi_level_per_eV_per_atom": 0.44, "mean_states_per_eV_per_atom_in_ranges_from_the_fermi_level": {"−1.5 to 0 eV": 0.54, "−0.3 to 0 eV": 0.43, "0 to 0.3 eV": 0.43, "0 to 1.5 eV": 0.35}, "shares_at_the_fermi_level_percent": {"Bi 6p": 37, "Pd 4d": 26, "Sr 4d": 19, "Bi 6s": 3, "the rest": 15}, "states_at_the_fermi_level_per_eV_per_atom_of_its_element": {"Sr 4d": 0.4, "Pd 4d": 0.29, "Bi 6s": 0.047, "Bi 6p": 0.54}}, "structure": {"cell": {"a": 4.675, "c": 11.036}, "sites": [["Sr", "2g", 0, 0.5, 0.2626], ["Mg", "1a", 0, 0, 0], ["Pd", "1c", 0.5, 0.5, 0.5], ["Pd", "1d", 0, 0, 0.5], ["Pd", "2g", 0, 0.5, 0.8744], ["Bi", "1b", 0.5, 0.5, 0], ["Bi", "2g", 0, 0.5, 0.6308]], "relaxed_in": "r²SCAN+rVV10", "starting_structure": "a calculated one from the Alexandria database"}, "ground_state": {"method": "r²SCAN+rVV10", "program": "our DFT code", "energy_above_hull_meV_per_atom": 51, "magnetic_order": "none"}, "notes_on_the_results": {"notes": ["Within 1.5 eV of the Fermi level the density of states, per eV and atom and averaged over about 0.1 eV, is highest (0.71) at −0.95 eV. Within 1.5 eV of the Fermi level it is lowest (0.29) at +1.40 eV."]}, "run_times": {"this_property": ["Our DFT code, r²SCAN+rVV10 single point with density of states, 2 runs (10 atoms, 256 k-points, 1,176-point k-mesh for the density of states): 29 to 52 s each on 16 vCPUs.", "Of these, the runs added for the analysis of the shells (methods run: r²SCAN+rVV10) used 14 vCPU-minutes.", "Of these, the runs added for the analysis of the Fermi level (methods run: r²SCAN+rVV10) used 7.7 vCPU-minutes.", "A calculation may also rest on runs that weren't added for it."]}}